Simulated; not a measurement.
{"material": "amorphous Ta₀.₈B₀.₂O₂.₃ on GaN", "family": "amorphous insulators on GaN and silicon carbide", "design": {"channel": "GaN", "host": "Ta", "guest": "B", "share": 0.2, "nitrogen": 0}, "what": "one periodic stack of amorphous Ta₀.₈B₀.₂O₂.₃ and GaN(0001), with two interfaces", "formula": "Ga120Ta24B6H18N120O78", "method": "Quenched from the melt with the learned potential PET-MAD, and partly relaxed in r²SCAN with the channel's inner planes held. The barriers use this stack's line-up, HSE06 edges for the channel, and dielectric-dependent PBE0 edges for the vibrating glass. The channel is two mirrored halves, whose backs are capped with hydrogen and face each other across a gap.", "check_against_measurements": {"summary": "Barriers for holes were compared with 18 photoemission values from three groups, mostly of simple oxides on GaN. A change of insulator within one group's values was 0.63 eV off, against 1.03 eV for predicting no change, but among the metal oxides alone it was hardly better than predicting no change. Barriers for electrons failed the same check (1.6 eV off, no better than no change), and oxynitrides, the interface's own dipole and the other properties are unchecked.", "properties": {"barrier for holes": {"bar": "missed, with an error in a change of 0.63 eV, where 0.5 was allowed and predicting no change gives 1.03", "least_change_taken_as_resolved": "0.65 eV"}}, "failed": {"barrier for electrons": "an error in a change of 1.63 eV, against a bar of 0.50 and 1.60 for predicting no change"}}, "known_limit": "Against 12 measured cases on GaN and SiC, ten of this method's conduction edges were within about 0.8 eV, as often high as low. MgO's was about 3 eV too low, and that of an oxide of Al and Ti 1.5 eV too high. So a change in the barrier for electrons between insulators was no better than predicting none.", "caveats": ["By our own rule, a cell is partly crystallised if its cations' strongest Bragg peak is over half a perfect crystal's. Glassy ones have 0.15 to 0.4 of it, and some lie between.", "The hybrid's gaps of these glasses can miss those of real films by about 2 eV either way. Silica's is 9.9 eV against a measured 8.9 (Afanas'ev and Stesmans, 2000), and MgO's barriers on GaN are 2.3 eV for holes and 0.1 for electrons, against a measured 1.2 and 2.8 (Supardan and colleagues, 2019)."], "against_photoemission": "This very pair wasn't compared. In the check's Ta₂O₅ on GaN, the insulator's conduction edge over the channel's valence edge is 0.78 eV above one group's measured value, and the barrier for holes is 0.44 eV above one group's measured value. This design may miss by another amount.", "quench_ps": 13.8, "partly_crystallised": false, "strongest_bragg_peak_of_the_cations": 0.284, "barriers_ev": {"electrons": 1.193, "holes": 1.508}, "r2scan_gap_at_one_k_point_ev": 2.347, "largest_force_left_ev_angstrom": 0.041, "structure_from_learned_potential": {"lattice_angstrom": [[9.567, 5.524, 0.0], [-9.567, 5.524, 0.0], [0.0, 0.0, 45.222]], "sites_fractional": [["Ga", 0.9951, 0.5, 0.619], ["Ga", 0.1617, 0.8306, 0.6198], ["Ga", 0.9997, 0.0028, 0.6198], ["Ga", 0.1687, 0.3367, 0.6231], ["Ga", 0.3295, 0.669, 0.621], ["Ga", 0.3309, 0.1636, 0.6205], ["Ga", 0.498, 0.5019, 0.6212], ["Ga", 0.6659, 0.8319, 0.6197], ["Ga", 0.4992, 0.0015, 0.6194], ["Ga", 0.6653, 0.3348, 0.6184], ["Ga", 0.8318, 0.6617, 0.6208], ["Ga", 0.831, 0.1698, 0.6184], ["N", 0.1629, 0.6662, 0.6056], ["N", 0.3291, 0.997, 0.6062], ["N", 0.1672, 0.1702, 0.6071], ["N", 0.3312, 0.5026, 0.607], ["N", 0.4992, 0.8331, 0.6068], ["N", 0.4954, 0.3331, 0.607], ["N", 0.6663, 0.6654, 0.6069], ["N", 0.8316, 0.0016, 0.6058], ["N", 0.6657, 0.1681, 0.6046], ["N", 0.8296, 0.4985, 0.604], ["N", 0.9955, 0.8339, 0.6066], ["N", 0.0024, 0.3344, 0.6073], ["Ga", 0.1664, 0.6668, 0.5629], ["Ga", 0.3327, 0.9996, 0.563], ["Ga", 0.1669, 0.1678, 0.5635], ["Ga", 0.3327, 0.5003, 0.5637], ["Ga", 0.4998, 0.8331, 0.5633], ["Ga", 0.4993, 0.3335, 0.5633], ["Ga", 0.6669, 0.6662, 0.5634], ["Ga", 0.8331, 0.0001, 0.5628], ["Ga", 0.6667, 0.167, 0.5622], ["Ga", 0.833, 0.5001, 0.5621], ["Ga", 0.9991, 0.8332, 0.5633], ["Ga", 0.0012, 0.3338, 0.5634], ["N", 0.0, 0.5, 0.5489], ["N", 0.1667, 0.8333, 0.5489], ["N", 0.0, 0.0, 0.5489], ["N", 0.1667, 0.3333, 0.5489], ["N", 0.3333, 0.6667, 0.5489], ["N", 0.3333, 0.1667, 0.5489], ["N", 0.5, 0.5, 0.5489], ["N", 0.6667, 0.8333, 0.5489], ["N", 0.5, 0.0, 0.5489], ["N", 0.6667, 0.3333, 0.5489], ["N", 0.8333, 0.6667, 0.5489], ["N", 0.8333, 0.1667, 0.5489], ["Ga", 0.0, 0.5, 0.5056], ["Ga", 0.1667, 0.8333, 0.5056], ["Ga", 0.0, 0.0, 0.5056], ["Ga", 0.1667, 0.3333, 0.5056], ["Ga", 0.3333, 0.6667, 0.5056], ["Ga", 0.3333, 0.1667, 0.5056], ["Ga", 0.5, 0.5, 0.5056], ["Ga", 0.6667, 0.8333, 0.5056], ["Ga", 0.5, 0.0, 0.5056], ["Ga", 0.6667, 0.3333, 0.5056], ["Ga", 0.8333, 0.6667, 0.5056], ["Ga", 0.8333, 0.1667, 0.5056], ["N", 0.1667, 0.6667, 0.4914], ["N", 0.3333, 1.0, 0.4914], ["N", 0.1667, 0.1667, 0.4914], ["N", 0.3333, 0.5, 0.4914], ["N", 0.5, 0.8333, 0.4914], ["N", 0.5, 0.3333, 0.4914], ["N", 0.6667, 0.6667, 0.4914], ["N", 0.8333, 1.0, 0.4914], ["N", 0.6667, 0.1667, 0.4914], ["N", 0.8333, 0.5, 0.4914], ["N", 0.0, 0.8333, 0.4914], ["N", 1.0, 0.3333, 0.4914], ["Ga", 0.1667, 0.6667, 0.4481], ["Ga", 0.3333, 1.0, 0.4481], ["Ga", 0.1667, 0.1667, 0.4481], ["Ga", 0.3333, 0.5, 0.4481], ["Ga", 0.5, 0.8333, 0.4481], ["Ga", 0.5, 0.3333, 0.4481], ["Ga", 0.6667, 0.6667, 0.4481], ["Ga", 0.8333, 1.0, 0.4481], ["Ga", 0.6667, 0.1667, 0.4481], ["Ga", 0.8333, 0.5, 0.4481], ["Ga", 0.0, 0.8333, 0.4481], ["Ga", 1.0, 0.3333, 0.4481], ["N", 0.0, 0.5, 0.434], ["N", 0.1667, 0.8333, 0.434], ["N", 0.0, 0.0, 0.434], ["N", 0.1667, 0.3333, 0.434], ["N", 0.3333, 0.6667, 0.434], ["N", 0.3333, 0.1667, 0.434], ["N", 0.5, 0.5, 0.434], ["N", 0.6667, 0.8333, 0.434], ["N", 0.5, 0.0, 0.434], ["N", 0.6667, 0.3333, 0.434], ["N", 0.8333, 0.6667, 0.434], ["N", 0.8333, 0.1667, 0.434], ["Ga", 0.0, 0.5, 0.3907], ["Ga", 0.1667, 0.8333, 0.3907], ["Ga", 0.0, 0.0, 0.3907], ["Ga", 0.1667, 0.3333, 0.3907], ["Ga", 0.3333, 0.6667, 0.3907], ["Ga", 0.3333, 0.1667, 0.3907], ["Ga", 0.5, 0.5, 0.3907], ["Ga", 0.6667, 0.8333, 0.3907], ["Ga", 0.5, 0.0, 0.3907], ["Ga", 0.6667, 0.3333, 0.3907], ["Ga", 0.8333, 0.6667, 0.3907], ["Ga", 0.8333, 0.1667, 0.3907], ["N", 0.1667, 0.6667, 0.3766], ["N", 0.3333, 1.0, 0.3766], ["N", 0.1667, 0.1667, 0.3766], ["N", 0.3333, 0.5, 0.3766], ["N", 0.5, 0.8333, 0.3766], ["N", 0.5, 0.3333, 0.3766], ["N", 0.6667, 0.6667, 0.3766], ["N", 0.8333, 1.0, 0.3766], ["N", 0.6667, 0.1667, 0.3766], ["N", 0.8333, 0.5, 0.3766], ["N", 0.0, 0.8333, 0.3766], ["N", 1.0, 0.3333, 0.3766], ["H", 0.3333, 1.0, 0.354], ["H", 0.1667, 0.1667, 0.354], ["H", 0.3333, 0.5, 0.354], ["H", 0.5, 0.8333, 0.354], ["H", 0.6667, 0.6667, 0.354], ["H", 0.6667, 0.1667, 0.354], ["H", 0.8333, 0.5, 0.354], ["H", 0.0, 0.8333, 0.354], ["H", 1.0, 0.3333, 0.354], ["Ga", 0.0023, 0.4966, 0.0014], ["Ga", 0.1674, 0.8356, 0.9999], ["Ga", 0.9965, 0.9937, 0.9998], ["Ga", 0.1718, 0.3366, 0.9983], ["Ga", 0.3321, 0.6609, 0.999], ["Ga", 0.3402, 0.1687, 0.9984], ["Ga", 0.5034, 0.5024, 0.9995], ["Ga", 0.6671, 0.8326, 0.002], ["Ga", 0.5034, 0.0002, 0.9999], ["Ga", 0.6715, 0.332, 1.0], ["Ga", 0.8338, 0.6646, 0.0022], ["Ga", 0.8344, 0.1636, 0.0022], ["N", 0.168, 0.6678, 0.0132], ["N", 0.3363, 0.0007, 0.0137], ["N", 0.1683, 0.1645, 0.0113], ["N", 0.3363, 0.4988, 0.0149], ["N", 0.4971, 0.8302, 0.0137], ["N", 0.5051, 0.3361, 0.0135], ["N", 0.667, 0.6668, 0.0153], ["N", 0.8341, 0.998, 0.0156], ["N", 0.6679, 0.1654, 0.0154], ["N", 0.8356, 0.4981, 0.0146], ["N", 0.0014, 0.8311, 0.0152], ["N", 0.004, 0.3295, 0.015], ["Ga", 0.1673, 0.6673, 0.0569], ["Ga", 0.3339, 0.0004, 0.0569], ["Ga", 0.1671, 0.1667, 0.056], ["Ga", 0.3338, 0.4998, 0.0572], ["Ga", 0.4991, 0.8328, 0.057], ["Ga", 0.5007, 0.334, 0.0568], ["Ga", 0.666, 0.6662, 0.0578], ["Ga", 0.8337, 0.9997, 0.058], ["Ga", 0.6666, 0.1666, 0.0578], ["Ga", 0.8333, 0.4993, 0.0576], ["Ga", 0.0005, 0.8333, 0.0577], ["Ga", 0.0012, 0.3326, 0.0576], ["N", 0.0, 0.5, 0.0716], ["N", 0.1667, 0.8333, 0.0716], ["N", 0.0, 0.0, 0.0716], ["N", 0.1667, 0.3333, 0.0716], ["N", 0.3333, 0.6667, 0.0716], ["N", 0.3333, 0.1667, 0.0716], ["N", 0.5, 0.5, 0.0716], ["N", 0.6667, 0.8333, 0.0716], ["N", 0.5, 0.0, 0.0716], ["N", 0.6667, 0.3333, 0.0716], ["N", 0.8333, 0.6667, 0.0716], ["N", 0.8333, 0.1667, 0.0716], ["Ga", 0.0, 0.5, 0.1149], ["Ga", 0.1667, 0.8333, 0.1149], ["Ga", 0.0, 0.0, 0.1149], ["Ga", 0.1667, 0.3333, 0.1149], ["Ga", 0.3333, 0.6667, 0.1149], ["Ga", 0.3333, 0.1667, 0.1149], ["Ga", 0.5, 0.5, 0.1149], ["Ga", 0.6667, 0.8333, 0.1149], ["Ga", 0.5, 0.0, 0.1149], ["Ga", 0.6667, 0.3333, 0.1149], ["Ga", 0.8333, 0.6667, 0.1149], ["Ga", 0.8333, 0.1667, 0.1149], ["N", 0.1667, 0.6667, 0.129], ["N", 0.3333, 1.0, 0.129], ["N", 0.1667, 0.1667, 0.129], ["N", 0.3333, 0.5, 0.129], ["N", 0.5, 0.8333, 0.129], ["N", 0.5, 0.3333, 0.129], ["N", 0.6667, 0.6667, 0.129], ["N", 0.8333, 1.0, 0.129], ["N", 0.6667, 0.1667, 0.129], ["N", 0.8333, 0.5, 0.129], ["N", 0.0, 0.8333, 0.129], ["N", 1.0, 0.3333, 0.129], ["Ga", 0.1667, 0.6667, 0.1723], ["Ga", 0.3333, 1.0, 0.1723], ["Ga", 0.1667, 0.1667, 0.1723], ["Ga", 0.3333, 0.5, 0.1723], ["Ga", 0.5, 0.8333, 0.1723], ["Ga", 0.5, 0.3333, 0.1723], ["Ga", 0.6667, 0.6667, 0.1723], ["Ga", 0.8333, 1.0, 0.1723], ["Ga", 0.6667, 0.1667, 0.1723], ["Ga", 0.8333, 0.5, 0.1723], ["Ga", 0.0, 0.8333, 0.1723], ["Ga", 1.0, 0.3333, 0.1723], ["N", 0.0, 0.5, 0.1864], ["N", 0.1667, 0.8333, 0.1864], ["N", 0.0, 0.0, 0.1864], ["N", 0.1667, 0.3333, 0.1864], ["N", 0.3333, 0.6667, 0.1864], ["N", 0.3333, 0.1667, 0.1864], ["N", 0.5, 0.5, 0.1864], ["N", 0.6667, 0.8333, 0.1864], ["N", 0.5, 0.0, 0.1864], ["N", 0.6667, 0.3333, 0.1864], ["N", 0.8333, 0.6667, 0.1864], ["N", 0.8333, 0.1667, 0.1864], ["Ga", 0.0, 0.5, 0.2297], ["Ga", 0.1667, 0.8333, 0.2297], ["Ga", 0.0, 0.0, 0.2297], ["Ga", 0.1667, 0.3333, 0.2297], ["Ga", 0.3333, 0.6667, 0.2297], ["Ga", 0.3333, 0.1667, 0.2297], ["Ga", 0.5, 0.5, 0.2297], ["Ga", 0.6667, 0.8333, 0.2297], ["Ga", 0.5, 0.0, 0.2297], ["Ga", 0.6667, 0.3333, 0.2297], ["Ga", 0.8333, 0.6667, 0.2297], ["Ga", 0.8333, 0.1667, 0.2297], ["N", 0.1667, 0.6667, 0.2439], ["N", 0.3333, 1.0, 0.2439], ["N", 0.1667, 0.1667, 0.2439], ["N", 0.3333, 0.5, 0.2439], ["N", 0.5, 0.8333, 0.2439], ["N", 0.5, 0.3333, 0.2439], ["N", 0.6667, 0.6667, 0.2439], ["N", 0.8333, 1.0, 0.2439], ["N", 0.6667, 0.1667, 0.2439], ["N", 0.8333, 0.5, 0.2439], ["N", 0.0, 0.8333, 0.2439], ["N", 1.0, 0.3333, 0.2439], ["H", 0.3333, 1.0, 0.2664], ["H", 0.1667, 0.1667, 0.2664], ["H", 0.3333, 0.5, 0.2664], ["H", 0.5, 0.8333, 0.2664], ["H", 0.6667, 0.6667, 0.2664], ["H", 0.6667, 0.1667, 0.2664], ["H", 0.8333, 0.5, 0.2664], ["H", 0.0, 0.8333, 0.2664], ["H", 1.0, 0.3333, 0.2664], ["O", 0.3987, 0.485, 0.8453], ["Ta", 0.1597, 0.0593, 0.7667], ["O", 0.1206, 0.449, 0.8534], ["Ta", 0.6735, 0.988, 0.9343], ["O", 0.8001, 0.1944, 0.8063], ["O", 0.8229, 0.9799, 0.9121], ["O", 0.6882, 0.4684, 0.8021], ["Ta", 0.2567, 0.7598, 0.7704], ["O", 0.4092, 0.3311, 0.7071], ["O", 0.9452, 0.1764, 0.8541], ["O", 0.2604, 0.5961, 0.7737], ["O", 0.4276, 0.2222, 0.8229], ["O", 0.2428, 0.9362, 0.7129], ["O", 0.2852, 0.9986, 0.7775], ["Ta", 0.0957, 0.7719, 0.6988], ["O", 0.807, 0.3395, 0.855], ["O", 0.989, 0.4512, 0.9623], ["O", 0.5203, 0.8792, 0.9084], ["Ta", 0.28, 0.4787, 0.8738], ["O", 0.6694, 0.3268, 0.6591], ["O", 0.5056, 0.5156, 0.9593], ["O", 0.6878, 0.3063, 0.9595], ["O", 0.956, 0.7977, 0.9131], ["Ta", 0.958, 0.3304, 0.8283], ["O", 0.4437, 0.9752, 0.8543], ["O", 0.694, 0.0316, 0.7685], ["B", 0.2928, 0.5018, 0.9478], ["O", 0.9749, 0.2605, 0.912], ["O", 0.4187, 0.8606, 0.7453], ["O", 0.6897, 0.1565, 0.9156], ["O", 0.9638, 0.4939, 0.6587], ["O", 0.3948, 0.1842, 0.959], ["O", 0.906, 0.5572, 0.7035], ["O", 0.5812, 0.3138, 0.9035], ["O", 0.1967, 0.6758, 0.7072], ["O", 0.5331, 0.0148, 0.9592], ["O", 0.9703, 0.9469, 0.8644], ["O", 0.19, 0.2866, 0.8829], ["B", 0.8878, 0.5443, 0.6712], ["O", 0.8593, 0.4633, 0.7527], ["O", 0.6482, 0.0071, 0.702], ["O", 0.372, 0.5178, 0.9192], ["O", 0.1963, 0.9546, 0.8356], ["B", 0.8547, 0.4407, 0.7232], ["O", 0.8888, 0.6291, 0.8677], ["O", 0.8519, 0.988, 0.7194], ["O", 0.3132, 0.8215, 0.808], ["O", 0.696, 0.8463, 0.6608], ["Ta", 0.755, 0.4421, 0.8774], ["Ta", 0.3389, 0.1374, 0.7009], ["O", 0.8139, 0.1588, 0.6609], ["Ta", 0.8289, 0.0065, 0.6787], ["Ta", 0.8722, 0.3198, 0.9355], ["O", 0.9549, 0.8148, 0.7137], ["Ta", 0.016, 0.8153, 0.853], ["O", 0.1656, 0.8246, 0.8858], ["O", 0.9581, 0.4952, 0.8108], ["O", 0.3799, 0.6281, 0.7027], ["O", 0.3124, 0.6737, 0.8787], ["Ta", 0.3763, 0.0239, 0.8186], ["O", 0.9879, 0.0285, 0.6604], ["O", 0.8353, 0.6227, 0.6604], ["B", 0.6828, 0.1067, 0.7923], ["O", 0.3197, 0.6268, 0.9591], ["O", 0.1933, 0.3572, 0.6648], ["O", 0.5544, 0.0828, 0.7998], ["O", 0.6406, 0.7673, 0.7408], ["O", 0.1645, 0.8665, 0.9597], ["O", 0.8039, 0.6559, 0.9624], ["O", 0.8195, 0.1461, 0.9613], ["O", 0.7929, 0.6634, 0.7624], ["O", 0.6315, 0.6571, 0.9177], ["Ta", 0.603, 0.9133, 0.7374], ["O", 0.8574, 0.4527, 0.9122], ["O", 0.4344, 0.4719, 0.789], ["O", 0.7968, 0.3117, 0.7112], ["O", 0.4792, 0.5106, 0.6614], ["O", 0.1879, 0.1178, 0.7285], ["Ta", 0.6535, 0.1836, 0.683], ["O", 0.5193, 0.0409, 0.6584], ["Ta", 0.2519, 0.4163, 0.7744], ["Ta", 0.8813, 0.5781, 0.7871], ["O", 0.0732, 0.7169, 0.7639], ["O", 0.2077, 0.3727, 0.9584], ["O", 0.9476, 0.7425, 0.815], ["O", 0.3106, 0.1366, 0.6613], ["O", 0.3036, 0.6957, 0.6598], ["Ta", 0.5278, 0.1827, 0.9338], ["O", 0.6126, 0.4669, 0.8573], ["O", 0.9639, 0.9478, 0.7719], ["O", 0.6717, 0.8461, 0.9605], ["O", 0.1253, 0.8162, 0.6603], ["O", 0.1282, 0.0753, 0.9141], ["Ta", 0.3433, 0.4463, 0.6906], ["O", 0.2162, 0.22, 0.786], ["O", 0.9477, 0.9401, 0.9614], ["O", 0.0829, 0.345, 0.7971], ["B", 0.2949, 0.6697, 0.6889], ["Ta", 0.1506, 0.9254, 0.9222], ["Ta", 0.0034, 0.1275, 0.8887], ["O", 0.5113, 0.1576, 0.7113], ["Ta", 0.8417, 0.8242, 0.7426], ["O", 0.2415, 0.3943, 0.7345], ["Ta", 0.5174, 0.4168, 0.8213], ["Ta", 0.3661, 0.8592, 0.8863], ["O", 0.3625, 0.0034, 0.9142], ["Ta", 0.8139, 0.7916, 0.9375], ["B", 0.5118, 0.5661, 0.9319]]}, "structure_after_r2scan": {"lattice_angstrom": [[9.567, 5.524, 0.0], [-9.567, 5.524, 0.0], [0.0, 0.0, 45.222]], "sites_fractional": [["Ga", 0.9953, 0.4993, 0.6192], ["Ga", 0.1619, 0.8309, 0.6201], ["Ga", 0.9988, 0.0026, 0.6201], ["Ga", 0.1677, 0.336, 0.6228], ["Ga", 0.3288, 0.6691, 0.6215], ["Ga", 0.3298, 0.163, 0.6205], ["Ga", 0.4967, 0.5008, 0.6216], ["Ga", 0.665, 0.831, 0.6193], ["Ga", 0.4987, 0.0017, 0.6192], ["Ga", 0.665, 0.3342, 0.6186], ["Ga", 0.8325, 0.661, 0.6212], ["Ga", 0.8302, 0.169, 0.6184], ["N", 0.1625, 0.6663, 0.6058], ["N", 0.3284, 0.9969, 0.6061], ["N", 0.1662, 0.1696, 0.607], ["N", 0.3307, 0.5029, 0.6071], ["N", 0.4982, 0.8327, 0.6068], ["N", 0.495, 0.3325, 0.6071], ["N", 0.6663, 0.6641, 0.6072], ["N", 0.8309, 0.0009, 0.6056], ["N", 0.6656, 0.1682, 0.6045], ["N", 0.8298, 0.4981, 0.6042], ["N", 0.9954, 0.8337, 0.6069], ["N", 0.0015, 0.3336, 0.6071], ["Ga", 0.1663, 0.6668, 0.563], ["Ga", 0.3324, 0.9995, 0.563], ["Ga", 0.1667, 0.1677, 0.5635], ["Ga", 0.3327, 0.5004, 0.5638], ["Ga", 0.4995, 0.833, 0.5633], ["Ga", 0.4992, 0.3334, 0.5634], ["Ga", 0.6669, 0.6658, 0.5636], ["Ga", 0.8331, 0.0001, 0.5627], ["Ga", 0.6667, 0.1671, 0.5622], ["Ga", 0.833, 0.5, 0.5622], ["Ga", 0.999, 0.8331, 0.5634], ["Ga", 0.0011, 0.3337, 0.5634], ["N", 0.0, 0.5, 0.5489], ["N", 0.1667, 0.8333, 0.5489], ["N", 0.0, 0.0, 0.5489], ["N", 0.1667, 0.3333, 0.5489], ["N", 0.3333, 0.6667, 0.5489], ["N", 0.3333, 0.1667, 0.5489], ["N", 0.5, 0.5, 0.5489], ["N", 0.6667, 0.8333, 0.5489], ["N", 0.5, 0.0, 0.5489], ["N", 0.6667, 0.3333, 0.5489], ["N", 0.8333, 0.6667, 0.5489], ["N", 0.8333, 0.1667, 0.5489], ["Ga", 0.0, 0.5, 0.5056], ["Ga", 0.1667, 0.8333, 0.5056], ["Ga", 0.0, 0.0, 0.5056], ["Ga", 0.1667, 0.3333, 0.5056], ["Ga", 0.3333, 0.6667, 0.5056], ["Ga", 0.3333, 0.1667, 0.5056], ["Ga", 0.5, 0.5, 0.5056], ["Ga", 0.6667, 0.8333, 0.5056], ["Ga", 0.5, 0.0, 0.5056], ["Ga", 0.6667, 0.3333, 0.5056], ["Ga", 0.8333, 0.6667, 0.5056], ["Ga", 0.8333, 0.1667, 0.5056], ["N", 0.1667, 0.6667, 0.4914], ["N", 0.3333, 1.0, 0.4914], ["N", 0.1667, 0.1667, 0.4914], ["N", 0.3333, 0.5, 0.4914], ["N", 0.5, 0.8333, 0.4914], ["N", 0.5, 0.3333, 0.4914], ["N", 0.6667, 0.6667, 0.4914], ["N", 0.8333, 1.0, 0.4914], ["N", 0.6667, 0.1667, 0.4914], ["N", 0.8333, 0.5, 0.4914], ["N", 0.0, 0.8333, 0.4914], ["N", 1.0, 0.3333, 0.4914], ["Ga", 0.1667, 0.6667, 0.4481], ["Ga", 0.3333, 1.0, 0.4481], ["Ga", 0.1667, 0.1667, 0.4481], ["Ga", 0.3333, 0.5, 0.4481], ["Ga", 0.5, 0.8333, 0.4481], ["Ga", 0.5, 0.3333, 0.4481], ["Ga", 0.6667, 0.6667, 0.4481], ["Ga", 0.8333, 1.0, 0.4481], ["Ga", 0.6667, 0.1667, 0.4481], ["Ga", 0.8333, 0.5, 0.4481], ["Ga", 0.0, 0.8333, 0.4481], ["Ga", 1.0, 0.3333, 0.4481], ["N", 0.0, 0.5, 0.434], ["N", 0.1667, 0.8333, 0.434], ["N", 0.0, 0.0, 0.434], ["N", 0.1667, 0.3333, 0.434], ["N", 0.3333, 0.6667, 0.434], ["N", 0.3333, 0.1667, 0.434], ["N", 0.5, 0.5, 0.434], ["N", 0.6667, 0.8333, 0.434], ["N", 0.5, 0.0, 0.434], ["N", 0.6667, 0.3333, 0.434], ["N", 0.8333, 0.6667, 0.434], ["N", 0.8333, 0.1667, 0.434], ["Ga", 0.0, 0.5, 0.3907], ["Ga", 0.1667, 0.8333, 0.3907], ["Ga", 0.0, 0.0, 0.3907], ["Ga", 0.1667, 0.3333, 0.3907], ["Ga", 0.3333, 0.6667, 0.3907], ["Ga", 0.3333, 0.1667, 0.3907], ["Ga", 0.5, 0.5, 0.3907], ["Ga", 0.6667, 0.8333, 0.3907], ["Ga", 0.5, 0.0, 0.3907], ["Ga", 0.6667, 0.3333, 0.3907], ["Ga", 0.8333, 0.6667, 0.3907], ["Ga", 0.8333, 0.1667, 0.3907], ["N", 0.1667, 0.6667, 0.3766], ["N", 0.3333, 1.0, 0.3766], ["N", 0.1667, 0.1667, 0.3766], ["N", 0.3333, 0.5, 0.3766], ["N", 0.5, 0.8333, 0.3766], ["N", 0.5, 0.3333, 0.3766], ["N", 0.6667, 0.6667, 0.3766], ["N", 0.8333, 1.0, 0.3766], ["N", 0.6667, 0.1667, 0.3766], ["N", 0.8333, 0.5, 0.3766], ["N", 0.0, 0.8333, 0.3766], ["N", 1.0, 0.3333, 0.3766], ["H", 0.3333, 1.0, 0.354], ["H", 0.1667, 0.1667, 0.354], ["H", 0.3333, 0.5, 0.354], ["H", 0.5, 0.8333, 0.354], ["H", 0.6667, 0.6667, 0.354], ["H", 0.6667, 0.1667, 0.354], ["H", 0.8333, 0.5, 0.354], ["H", 0.0, 0.8333, 0.354], ["H", 1.0, 0.3333, 0.354], ["Ga", 0.0033, 0.4984, 0.0016], ["Ga", 0.1683, 0.8372, 0.9994], ["Ga", 0.9977, 0.9956, 0.9998], ["Ga", 0.1729, 0.3382, 0.9981], ["Ga", 0.3328, 0.6624, 0.9991], ["Ga", 0.341, 0.1702, 0.9986], ["Ga", 0.5043, 0.5038, 0.9996], ["Ga", 0.6679, 0.8343, 0.0017], ["Ga", 0.5043, 0.0015, 0.9998], ["Ga", 0.672, 0.3332, 0.0002], ["Ga", 0.8347, 0.6662, 0.0022], ["Ga", 0.8355, 0.1654, 0.0021], ["N", 0.1691, 0.6697, 0.0131], ["N", 0.3373, 0.0019, 0.0135], ["N", 0.1695, 0.1664, 0.0113], ["N", 0.3374, 0.5002, 0.0149], ["N", 0.4984, 0.8317, 0.0135], ["N", 0.5061, 0.3374, 0.0135], ["N", 0.6681, 0.6687, 0.0151], ["N", 0.8349, 0.9995, 0.0153], ["N", 0.6688, 0.1665, 0.0153], ["N", 0.8362, 0.4996, 0.0145], ["N", 0.0026, 0.8328, 0.015], ["N", 0.005, 0.3312, 0.0148], ["Ga", 0.1675, 0.6678, 0.0569], ["Ga", 0.334, 0.0004, 0.0569], ["Ga", 0.1672, 0.1672, 0.0561], ["Ga", 0.3338, 0.4999, 0.0573], ["Ga", 0.4992, 0.833, 0.057], ["Ga", 0.5009, 0.3342, 0.0569], ["Ga", 0.6661, 0.6666, 0.0578], ["Ga", 0.8337, 1.0, 0.0579], ["Ga", 0.6666, 0.1666, 0.0578], ["Ga", 0.8334, 0.4996, 0.0576], ["Ga", 0.0007, 0.8335, 0.0576], ["Ga", 0.0013, 0.3327, 0.0575], ["N", 0.0, 0.5, 0.0716], ["N", 0.1667, 0.8333, 0.0716], ["N", 0.0, 0.0, 0.0716], ["N", 0.1667, 0.3333, 0.0716], ["N", 0.3333, 0.6667, 0.0716], ["N", 0.3333, 0.1667, 0.0716], ["N", 0.5, 0.5, 0.0716], ["N", 0.6667, 0.8333, 0.0716], ["N", 0.5, 0.0, 0.0716], ["N", 0.6667, 0.3333, 0.0716], ["N", 0.8333, 0.6667, 0.0716], ["N", 0.8333, 0.1667, 0.0716], ["Ga", 0.0, 0.5, 0.1149], ["Ga", 0.1667, 0.8333, 0.1149], ["Ga", 0.0, 0.0, 0.1149], ["Ga", 0.1667, 0.3333, 0.1149], ["Ga", 0.3333, 0.6667, 0.1149], ["Ga", 0.3333, 0.1667, 0.1149], ["Ga", 0.5, 0.5, 0.1149], ["Ga", 0.6667, 0.8333, 0.1149], ["Ga", 0.5, 0.0, 0.1149], ["Ga", 0.6667, 0.3333, 0.1149], ["Ga", 0.8333, 0.6667, 0.1149], ["Ga", 0.8333, 0.1667, 0.1149], ["N", 0.1667, 0.6667, 0.129], ["N", 0.3333, 1.0, 0.129], ["N", 0.1667, 0.1667, 0.129], ["N", 0.3333, 0.5, 0.129], ["N", 0.5, 0.8333, 0.129], ["N", 0.5, 0.3333, 0.129], ["N", 0.6667, 0.6667, 0.129], ["N", 0.8333, 1.0, 0.129], ["N", 0.6667, 0.1667, 0.129], ["N", 0.8333, 0.5, 0.129], ["N", 0.0, 0.8333, 0.129], ["N", 1.0, 0.3333, 0.129], ["Ga", 0.1667, 0.6667, 0.1723], ["Ga", 0.3333, 1.0, 0.1723], ["Ga", 0.1667, 0.1667, 0.1723], ["Ga", 0.3333, 0.5, 0.1723], ["Ga", 0.5, 0.8333, 0.1723], ["Ga", 0.5, 0.3333, 0.1723], ["Ga", 0.6667, 0.6667, 0.1723], ["Ga", 0.8333, 1.0, 0.1723], ["Ga", 0.6667, 0.1667, 0.1723], ["Ga", 0.8333, 0.5, 0.1723], ["Ga", 0.0, 0.8333, 0.1723], ["Ga", 1.0, 0.3333, 0.1723], ["N", 0.0, 0.5, 0.1864], ["N", 0.1667, 0.8333, 0.1864], ["N", 0.0, 0.0, 0.1864], ["N", 0.1667, 0.3333, 0.1864], ["N", 0.3333, 0.6667, 0.1864], ["N", 0.3333, 0.1667, 0.1864], ["N", 0.5, 0.5, 0.1864], ["N", 0.6667, 0.8333, 0.1864], ["N", 0.5, 0.0, 0.1864], ["N", 0.6667, 0.3333, 0.1864], ["N", 0.8333, 0.6667, 0.1864], ["N", 0.8333, 0.1667, 0.1864], ["Ga", 0.0, 0.5, 0.2297], ["Ga", 0.1667, 0.8333, 0.2297], ["Ga", 0.0, 0.0, 0.2297], ["Ga", 0.1667, 0.3333, 0.2297], ["Ga", 0.3333, 0.6667, 0.2297], ["Ga", 0.3333, 0.1667, 0.2297], ["Ga", 0.5, 0.5, 0.2297], ["Ga", 0.6667, 0.8333, 0.2297], ["Ga", 0.5, 0.0, 0.2297], ["Ga", 0.6667, 0.3333, 0.2297], ["Ga", 0.8333, 0.6667, 0.2297], ["Ga", 0.8333, 0.1667, 0.2297], ["N", 0.1667, 0.6667, 0.2439], ["N", 0.3333, 1.0, 0.2439], ["N", 0.1667, 0.1667, 0.2439], ["N", 0.3333, 0.5, 0.2439], ["N", 0.5, 0.8333, 0.2439], ["N", 0.5, 0.3333, 0.2439], ["N", 0.6667, 0.6667, 0.2439], ["N", 0.8333, 1.0, 0.2439], ["N", 0.6667, 0.1667, 0.2439], ["N", 0.8333, 0.5, 0.2439], ["N", 0.0, 0.8333, 0.2439], ["N", 1.0, 0.3333, 0.2439], ["H", 0.3333, 1.0, 0.2664], ["H", 0.1667, 0.1667, 0.2664], ["H", 0.3333, 0.5, 0.2664], ["H", 0.5, 0.8333, 0.2664], ["H", 0.6667, 0.6667, 0.2664], ["H", 0.6667, 0.1667, 0.2664], ["H", 0.8333, 0.5, 0.2664], ["H", 0.0, 0.8333, 0.2664], ["H", 1.0, 0.3333, 0.2664], ["O", 0.401, 0.4912, 0.845], ["Ta", 0.1521, 0.056, 0.765], ["O", 0.1239, 0.4558, 0.8542], ["Ta", 0.676, 0.9935, 0.9338], ["O", 0.8025, 0.2017, 0.8077], ["O", 0.8265, 0.9856, 0.912], ["O", 0.6901, 0.4742, 0.802], ["Ta", 0.2588, 0.7617, 0.7662], ["O", 0.4052, 0.3282, 0.707], ["O", 0.9491, 0.1826, 0.8544], ["O", 0.2601, 0.5983, 0.7707], ["O", 0.4256, 0.2234, 0.8207], ["O", 0.2329, 0.9336, 0.7141], ["O", 0.2891, 0.0105, 0.7751], ["Ta", 0.0885, 0.7694, 0.6988], ["O", 0.8133, 0.3493, 0.8561], ["O", 0.9916, 0.4567, 0.9624], ["O", 0.5284, 0.891, 0.9065], ["Ta", 0.2853, 0.4859, 0.874], ["O", 0.6723, 0.3296, 0.6592], ["O", 0.5086, 0.5179, 0.9593], ["O", 0.6887, 0.3101, 0.9596], ["O", 0.958, 0.803, 0.9124], ["Ta", 0.9609, 0.3372, 0.8295], ["O", 0.4393, 0.9747, 0.8523], ["O", 0.7064, 0.0505, 0.7678], ["B", 0.2953, 0.505, 0.9478], ["O", 0.9767, 0.2671, 0.9121], ["O", 0.4309, 0.8694, 0.744], ["O", 0.6926, 0.1631, 0.9157], ["O", 0.9661, 0.4917, 0.6589], ["O", 0.3932, 0.1846, 0.959], ["O", 0.9067, 0.5525, 0.704], ["O", 0.581, 0.3171, 0.9042], ["O", 0.2004, 0.6825, 0.7083], ["O", 0.5342, 0.0173, 0.9589], ["O", 0.9757, 0.9547, 0.8634], ["O", 0.1932, 0.2934, 0.8827], ["B", 0.8889, 0.5402, 0.6717], ["O", 0.8678, 0.4583, 0.7533], ["O", 0.6477, 0.0101, 0.7011], ["O", 0.3757, 0.5222, 0.9194], ["O", 0.1947, 0.9526, 0.8331], ["B", 0.8565, 0.436, 0.724], ["O", 0.8849, 0.6348, 0.8671], ["O", 0.8343, 0.9758, 0.7197], ["O", 0.3168, 0.8267, 0.8036], ["O", 0.6897, 0.8449, 0.6603], ["Ta", 0.7554, 0.4484, 0.8779], ["Ta", 0.3313, 0.135, 0.7008], ["O", 0.8105, 0.1569, 0.6603], ["Ta", 0.8217, 0.0036, 0.6786], ["Ta", 0.8733, 0.3266, 0.9357], ["O", 0.9457, 0.8121, 0.7116], ["Ta", 0.0174, 0.8211, 0.8523], ["O", 0.1676, 0.8331, 0.8845], ["O", 0.9604, 0.5008, 0.8111], ["O", 0.3765, 0.6247, 0.7024], ["O", 0.3143, 0.6797, 0.8792], ["Ta", 0.376, 0.0252, 0.8159], ["O", 0.9811, 0.0255, 0.6604], ["O", 0.8408, 0.6229, 0.6608], ["B", 0.6888, 0.1173, 0.7923], ["O", 0.3221, 0.6299, 0.9591], ["O", 0.1884, 0.3543, 0.6644], ["O", 0.5583, 0.0899, 0.7989], ["O", 0.636, 0.7677, 0.745], ["O", 0.1668, 0.8673, 0.9589], ["O", 0.8094, 0.6632, 0.9623], ["O", 0.8221, 0.1518, 0.9611], ["O", 0.7864, 0.6452, 0.7587], ["O", 0.6346, 0.6615, 0.9179], ["Ta", 0.6171, 0.9244, 0.738], ["O", 0.8578, 0.4607, 0.9128], ["O", 0.4275, 0.4678, 0.7885], ["O", 0.794, 0.3073, 0.7115], ["O", 0.4743, 0.5055, 0.6616], ["O", 0.1758, 0.1165, 0.7267], ["Ta", 0.6482, 0.1826, 0.6834], ["O", 0.5161, 0.0435, 0.6579], ["Ta", 0.2478, 0.4156, 0.7737], ["Ta", 0.8852, 0.5813, 0.7868], ["O", 0.0725, 0.721, 0.7622], ["O", 0.2095, 0.3755, 0.9582], ["O", 0.9458, 0.7437, 0.814], ["O", 0.3035, 0.1338, 0.6611], ["O", 0.3003, 0.6958, 0.6602], ["Ta", 0.528, 0.1855, 0.9341], ["O", 0.6059, 0.4599, 0.8574], ["O", 0.9565, 0.9347, 0.7708], ["O", 0.6747, 0.8513, 0.9601], ["O", 0.1286, 0.8189, 0.6607], ["O", 0.1318, 0.0811, 0.9136], ["Ta", 0.3365, 0.4419, 0.6907], ["O", 0.2005, 0.2152, 0.784], ["O", 0.9528, 0.9467, 0.9611], ["O", 0.0862, 0.3551, 0.7981], ["B", 0.2941, 0.6708, 0.6893], ["Ta", 0.1522, 0.9298, 0.9218], ["Ta", 0.0075, 0.1354, 0.8893], ["O", 0.5043, 0.1547, 0.7109], ["Ta", 0.8322, 0.8115, 0.7424], ["O", 0.2348, 0.3906, 0.7337], ["Ta", 0.5178, 0.4182, 0.8207], ["Ta", 0.369, 0.866, 0.8854], ["O", 0.3651, 0.0083, 0.9134], ["Ta", 0.8176, 0.7976, 0.9374], ["B", 0.5151, 0.5697, 0.9321]]}, "definitions": "The barrier for holes is the channel's valence edge less the insulator's, and that for electrons is the insulator's conduction edge less the channel's. By our own rule, the glass's valence edge passes over one filled level for every 20 anions, which in oxides usually puts it 0.2 to 0.7 eV under the highest, and with nitrogen can put it further. Its conduction edge passes over up to as many empty levels that are spread over fewer than ten atoms.", "run_times": ["r²SCAN and HSE06 on the channel's crystal (4 atoms): 11 s on 16 vCPUs (Intel Xeon).", "melt, quench and vibrations of the glass with PET-MAD, 6 runs (99 atoms): 1,955 to 2,280 s each on 4 vCPUs (AMD EPYC).", "r²SCAN relaxation of the glass in the DFT code, 6 runs (99 atoms): 195 to 463 s each on 16 vCPUs (AMD EPYC).", "levels of the glass in the DFT code, once with HSE06 and twice with dielectric-dependent PBE0, 6 runs (99 atoms): 195 to 840 s each on 16 vCPUs (AMD EPYC, Intel Xeon).", "melt and quench of the insulator on the channel with PET-MAD, 10 runs (276 atoms): 813 to 1,658 s each on 16 vCPUs (AMD EPYC, Intel Xeon).", "r²SCAN relaxation of the stack in the DFT code, 10 runs (366 atoms): 414 to 846 s each on 16 vCPUs (Intel Xeon)."]}